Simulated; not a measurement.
{"material": "amorphous Zr₃₆Al₂₆La₂₆Ti₁₂ oxide", "nominal_atomic_percent": {"Al": 9.49, "La": 9.49, "O": 63.5, "Ti": 4.38, "Zr": 13.14}, "how_its_cells_were_made": "The learned potential PET-MAD-S 1.6 cooled 6 melts of about 100 atoms (starting temperature 4000 to 4400 K) at 87 to 96 K/ps, with its pressure corrected to DFT's, to 45% of their starting temperature, and then to 300 K in a few ps. VASP, in r²SCAN+rVV10 without spin, then relaxed each glass's atoms and volume at 0 K. Springs kept the hot anions from pairing. So fast a quench leaves more disorder than a real glass has, and the composition may really crystallise or unmix.", "cell": "Number 5 of 6. One cell's values scatter about the glass's.", "atoms_in_the_cell": {"Al": 9, "La": 9, "O": 63, "Ti": 5, "Zr": 13}, "structure": {"method": "A learned potential's quench, last relaxed in r²SCAN+rVV10 by our DFT code.", "cubic_cell_side_angstrom": 10.878, "positions_angstrom": {"Al": [[2.08, 3.92, 5.25], [1.36, 2.82, 1.15], [7.95, 9.56, 0.9], [7.16, 9.74, 3.64], [4.34, 6.12, 4.52], [7.28, 1.39, 1.32], [9.18, 2.95, 6.87], [5.14, 4.01, 5.71], [0.08, 4.3, 9.25]], "La": [[9.74, 9.27, 6.04], [9.84, 1.24, 3.65], [4.67, 8.37, 2.47], [8.18, 6.42, 0.19], [3.23, 3.03, 9.12], [7.7, 5.61, 4.11], [5.12, 4.03, 1.63], [10.07, 1.24, 9.97], [1.74, 6.62, 7.44]], "O": [[0.81, 4.44, 2.0], [7.52, 4.82, 8.83], [5.63, 1.45, 0.65], [0.37, 7.9, 4.55], [9.38, 6.25, 2.39], [6.28, 3.68, 4.43], [10.2, 3.05, 8.31], [5.83, 9.12, 4.63], [6.05, 7.16, 9.88], [4.93, 9.33, 8.67], [7.91, 2.21, 7.89], [3.15, 0.59, 9.62], [6.51, 0.35, 2.95], [6.62, 10.24, 6.99], [8.6, 0.25, 1.16], [1.92, 2.33, 4.45], [2.23, 1.45, 1.86], [8.79, 10.05, 4.14], [5.38, 4.0, 10.02], [0.66, 7.28, 10.46], [3.06, 0.53, 6.92], [3.33, 7.5, 4.31], [0.73, 10.67, 5.06], [3.59, 10.56, 4.25], [5.21, 3.74, 7.42], [7.92, 2.52, 10.75], [5.76, 1.44, 8.76], [0.7, 10.01, 10.41], [10.59, 5.65, 8.02], [5.45, 5.79, 5.87], [0.59, 0.47, 7.99], [9.2, 8.53, 0.37], [1.13, 5.34, 5.14], [2.94, 8.95, 6.47], [9.67, 4.14, 3.69], [0.49, 8.6, 7.71], [7.75, 1.49, 5.38], [10.27, 2.09, 5.8], [8.91, 9.92, 8.53], [8.41, 4.4, 6.23], [10.49, 2.21, 1.52], [1.76, 5.01, 9.33], [5.29, 1.33, 5.71], [7.4, 4.76, 1.6], [1.34, 7.0, 2.01], [2.21, 9.41, 2.44], [10.1, 4.82, 10.77], [5.28, 6.11, 3.04], [6.79, 9.81, 10.46], [6.85, 7.22, 7.39], [2.56, 8.43, 9.32], [8.95, 7.06, 5.66], [7.08, 8.69, 2.19], [2.08, 3.29, 6.9], [4.61, 2.22, 3.17], [2.92, 3.9, 0.72], [4.06, 9.32, 0.37], [3.38, 6.9, 0.44], [3.94, 6.43, 8.47], [3.67, 4.46, 4.79], [0.99, 2.74, 10.26], [7.83, 2.43, 2.67], [8.73, 7.4, 8.96]], "Ti": [[4.25, 7.77, 9.8], [6.63, 1.17, 7.0], [6.48, 1.85, 4.1], [3.11, 1.32, 3.38], [6.84, 3.05, 9.38]], "Zr": [[10.3, 8.61, 9.5], [1.23, 1.45, 6.37], [2.19, 10.14, 8.3], [4.58, 10.07, 5.99], [8.77, 6.02, 7.34], [7.07, 8.86, 8.61], [1.66, 5.62, 0.48], [9.37, 3.94, 1.77], [0.22, 6.09, 3.44], [4.98, 0.06, 10.24], [1.88, 8.69, 0.59], [5.74, 5.69, 8.09], [1.94, 9.06, 4.41]]}}, "density": {"method": "The volume that VASP's r²SCAN+rVV10 gave after the learned potential's quench.", "known_error": "It was 4% from the measured density (root mean square) in 45 oxide glasses and dense films.", "g_per_cm3": 5.07}, "thermal_conductivity": {"method": "Calculated by the harmonic theory of Allen and Feldman, in r²SCAN+rVV10 without spin, by our plane-wave PAW DFT code. That relaxed the cell's atoms again at its volume, to 0.003 eV/Å, and found its force constants by perturbation theory, at 500 eV and Γ. They were interpolated to 4×4×4 wavevectors, with the long-ranged forces of the Born charges. A mode's diffusivity sums its couplings to the others by the heat flux, and we gave that sum's delta function a Gaussian's standard deviation of 1.1 meV, which is four spacings of the lower half of the modes. The modes have Bose–Einstein statistics, and the structure is frozen at every temperature. Anharmonicity, the long free paths of sound waves, any electrons' heat and a film's interfaces are left out.", "known_error": "It usually reads low, and it failed its check on films. For about 55 bulk oxide glasses at room temperature, it gave a median 0.8 of the measured value, and 0.65 to 1.1 for eight in ten. About a quarter of those were measured as diffusivities, which we multiplied by our own heat capacities. For 19 oxide and nitride films the median was 0.8 too, but that range was 0.5 to 1.6, and it predicted the changes between one laboratory's films no better than assuming none. In–Zn and In–Ga–Zn oxides read 0.45 to 0.75, and no oxide of Hf or Zr could be checked. Other temperatures are nearly unchecked, and the cold values can be much lower still, as Si₃N₄'s was at 100 K.", "at_300_k_w_per_m_k": 0.897, "along_x_y_and_z_at_300_k_w_per_m_k": [0.895, 0.903, 0.894], "by_temperature_w_per_m_k": {"100 K": 0.431, "150 K": 0.609, "200 K": 0.739, "250 K": 0.832, "300 K": 0.897, "400 K": 0.979, "500 K": 1.03, "600 K": 1.05}}, "dielectric_response": {"method": "Perturbation theory in r²SCAN+rVV10 by our DFT code, on a shifted 2×2×2 mesh, with the ions' part from the harmonic modes at Γ. One soft mode can dominate that part in a cell.", "known_error": "These weren't themselves checked against measurements. In 356 oxide cells both constants were a median 2% above those of a method in VASP, whose static constant erred by about 25% against measured oxides. That one was 1.6 to 1.8 times too high for five of nine films with much La or Zr, and only 0.4 to 0.6 of the four highest measured constants, those of Nb₂O₅, SrTa₂O₆, LaLuO₃ and a bismuth borate.", "electronic_dielectric_constant": 4.21, "static_dielectric_constant": 22.1, "mean_born_charges_e": {"Al": 2.89, "La": 4.28, "O": -2.39, "Ti": 4.52, "Zr": 4.9}}, "run_times": ["r²SCAN+rVV10 relaxation, perturbation theory with a field and Allen–Feldman sums in our DFT code (99 atoms): 634 s on 16 vCPUs (AMD EPYC)."]}